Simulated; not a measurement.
{"formula": "Mo2Sb2O11", "space_group": "R-3m", "property": "effective masses", "method": {"name": "r²SCAN+rVV10 without spin–orbit coupling or phonons, as the bare bands' conductivity masses, averaged over each edge's carriers at 300 K", "program": "The DFT code and BoltzTraP2 26.3.1", "known_error": "We have no test on bands as narrow as its holes', whose masses depend strongly on the functional, and whose real carriers often hop as small polarons, while in our tests the electrons' masses of 12 semiconductors were 8% off HSE06's."}, "notes": ["A carrier's mass is the harmonic mean over directions.", "The distance to the next band is the least at one k-point, among the states within 0.1 eV of the edge.", "Values are capped at 50 mₑ. A heavier mass is only rough, and the interpolation's noise can make it far too light.", "Coordinates of k are in the reciprocal axes of the conventional cell.", "The remaining notes are on the crystal's structure and ground state.", "The gap in r²SCAN+rVV10 is typically 20 to 30% too narrow, by our tests."], "caution": "Some of these results are doubtful; see the notes after them.", "structure": {"cell": {"a": 5.604, "c": 24.797}, "sites": [["Mo", "6c", 0, 0, 0.3858], ["Sb", "6c", 0, 0, 0.1273], ["O", "6c", 0, 0, 0.3174], ["O", "9d", 0.5, 0, 0.5], ["O", "18h", 0.1592, 0.8408, 0.0756]], "relaxed_in": "r²SCAN+rVV10", "starting_structure": "a calculated one from the Open Quantum Materials Database"}, "values": {"electron_mass_mₑ": 1.0, "electron_masses_by_direction_mₑ": {"in the ab plane": 0.7, "along c": "over 50"}, "electron_density_of_states_mass_mₑ": 2.2, "effective_density_of_conduction_states_at_300_K_per_cm3": 8.1e+19, "conduction_bottom_at": "Γ", "distance_to_the_next_conduction_band_eV": 0.96, "hole_mass_mₑ": 3.6, "hole_masses_by_direction_mₑ": {"in the ab plane": 2.4, "along c": "over 50"}, "hole_density_of_states_mass_mₑ": 5.3, "effective_density_of_valence_states_at_300_K_per_cm3": 3.1e+20, "valence_top_at": "zone-boundary point k = (0, 0, 1.5)", "distance_to_the_next_valence_band_eV": 0.05}, "ground_state": {"method": "r²SCAN+rVV10", "program": "dft", "energy_above_hull_meV_per_atom": 69, "magnetic_order": "none"}, "notes_on_the_results": {"notes": ["The conduction band comes within 0.02 eV of its bottom at the zone-boundary point k = (0, 0, 1.5) too.", "Electrons, whose edge lies at Γ: 0.70 mₑ in the ab plane and 130 along c, with a harmonic mean of 1.05. Their band comes within 0.02 eV of that edge at the zone-boundary point k = (0, 0, 1.5), where the gap counts as direct. Their density-of-states mass, with all bands and valleys, is 2.19 mₑ. At the edge's own wavevector, the next band lies 1.10 eV higher. Among the states within 0.1 eV of the edge, that vertical distance falls to about 0.96 eV.", "Holes, whose edge lies at the zone-boundary point k = (0, 0, 1.5): 2.39 mₑ in the ab plane and 200 along c, with a harmonic mean of 3.56. Their density-of-states mass, with all bands and valleys, is 5.33 mₑ. At the edge's own wavevector, the next band lies 0.12 eV lower. Among the states within 0.1 eV of the edge, that vertical distance falls to about 0.05 eV.", "HSE06 puts the valence top at Γ, so the holes' masses may differ from these."]}, "run_times": {"this_property": ["r²SCAN+rVV10 single point with band energies, 2 runs (15 atoms, 49 k-points): 8 s (bands at 1 k-point) and 14 s (bands at 35 k-points) on 4 vCPUs (AMD EPYC).", "r²SCAN+rVV10 single point with band energies, 4 runs (15 atoms, 49 k-points): from 12 s (bands at 218 k-points) to 15 s (bands at 320 k-points) on 16 vCPUs (AMD EPYC), summing to 53 s.", "BoltzTraP2, band interpolation and Boltzmann transport (15 atoms, 4 bands, 430 irreducible k-points): 5 s on 4 vCPUs (AMD EPYC).", "Together these used 16 vCPU-minutes."]}}